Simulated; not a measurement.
{"formula": "Fr2LiMnO4", "space_group": "Cmc2_1", "property": "orbital make-up of the electronic states", "method": {"name": "r²SCAN+U (U = 1.7 eV on Mn), with Löwdin's projections of the states", "program": "our DFT code", "known_error": "In our tests on eleven compounds of Cr to Ni, VASP's U, which acts on other orbitals than our DFT code's, gave the d states 1 to 9 points more of the valence edge, in one made the lowest empty state another band's, and moved the d states' centre up by up to 0.4 eV and the anion's p down by up to 0.6 in the five where those were compared, while another choice of orbitals often changes a share by 10 to 60% of itself."}, "notes": ["Our DFT code projects the states on free atoms' orbitals, made orthogonal by Löwdin's method, and our own script averages over energy, so counts and shares are approximate.", "A shell's centre is the mean energy of the middle 80% of its filled states, over all its element's atoms, and its marks are the means around their 10% and 90% points. Its count includes its share of the bonds, so a formally empty shell has one too.", "What a shell has below the lowest energy that is counted, as in the 2s bands of N, O and F, is left out, so its count can be short.", "Energies are from the valence-band top, and states are counted down to −12 eV. A shell may have gaps between its marks, so its centre is a mean and needn't be a level. Weight in a distant band can pull a mark far out, and the centre too.", "The U lowers the filled states of the shell that it acts on and raises the empty ones, so these figures depend on its size.", "The shares of the highest filled and the lowest empty state are means over any states that are degenerate with them. Those within 0.3 eV can differ, since a flatter band nearby can outweigh that state.", "The rest of the states lies in shells that aren't named, such as most elements' outer s, or in no orbital, as between the atoms. Most metals' empty p shells aren't projected on, so their neighbours' counts and shares take in part of that weight.", "The values leave out spin–orbit coupling.", "The remaining notes are on the crystal's structure and ground state.", "Nearly all the compounds of Fr from which the hull is built are copies of like elements' compounds, so a missing competing phase is likelier than usual.", "In our tests on oxides, the gap in r²SCAN with a U missed measured ones by 0.5 eV on average, and was about as often too wide as too narrow.", "r²SCAN+U can choose the wrong magnetic order, or give one to a crystal that really has none."], "caution": "The crystal's structure or ground state is in some doubt; see the notes after the results.", "structure": {"cell": {"a": 6.064, "b": 12.461, "c": 8.289}, "sites": [["Fr", "4a", 0, 0.0742, 0], ["Fr", "4a", 0, 0.3942, 0.1393], ["Li", "4a", 0, 0.2095, 0.4176], ["Mn", "4a", 0, 0.2976, 0.6991], ["O", "4a", 0, 0.1651, 0.6467], ["O", "4a", 0, 0.3582, 0.5153], ["O", "8b", 0.2317, 0.329, 0.8022]], "relaxed_in": "r²SCAN+U (U = 1.7 eV on Mn)", "starting_structure": "a guess, made by putting other elements into another crystal's structure, with its cell estimated from like compounds, by learned potentials and a fit to DFT's volumes"}, "values": {"filled_shells": {"Mn 3d": {"electrons_per_atom": 4.8, "centre_eV": -4.24, "lower_mark_eV": -5.6, "upper_mark_eV": -0.9}, "O 2p": {"electrons_per_atom": 5.0, "centre_eV": -2.78, "lower_mark_eV": -4.8, "upper_mark_eV": -1.1}}, "shares_within_0.3_eV_of_the_valence_band_top_percent": {"O 2p": 63, "Mn 3d": 32, "the rest": 5}, "shares_within_0.3_eV_of_the_conduction_band_bottom_percent": {"Mn 3d": 50, "O 2p": 42, "the rest": 8}, "shares_of_the_highest_filled_state_percent": {"O 2p": 66, "Mn 3d": 30, "the rest": 4}, "shares_of_the_lowest_empty_state_percent": {"Mn 3d": 51, "O 2p": 39, "the rest": 10}}, "ground_state": {"method": "r²SCAN+U", "program": "our DFT code", "energy_above_hull_meV_per_atom": 0, "magnetic_order": "antiferromagnetic", "kind_of_order_is_decided_in_this_method": false}, "notes_on_the_results": {"notes": ["The remaining notes are on the crystal's structure and ground state.", "The magnetic order is undecided, since the lowest states are too close to rank with confidence.", "The gap depends on the order: in r²SCAN+U and on the same k-points, another state, with a net moment of 2.0 μB per formula unit, has a gap that is 0.06 eV narrower.", "The electrons with a U may settle in several states, and this is the lowest that a search found in this cell."]}, "run_times": {"this_property": ["Our DFT code, r²SCAN+U single point with density of states (16 atoms, 75 k-points, 700-point k-mesh for the density of states, spin-polarised): 3.6 min on 16 vCPUs (Intel Xeon)."]}}